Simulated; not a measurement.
{"material": "amorphous Ge₂₈Te₇₂", "nominal_atomic_percent": {"Ge": 28.0, "Te": 72.0}, "how_its_cells_were_made": "A learned potential (a NEP) cooled 6 melts of about 100 atoms (starting temperature 1200 K) at 0.7 K/ps, under 0.3 GPa, and another, PET-MAD, annealed them. VASP, in r²SCAN+rVV10 without spin, then relaxed each glass's atoms and volume at 0 K. The melts were cooled under a load, which was chosen to bring six trial glasses near their measured densities. So fast a quench leaves more disorder than a real glass has, and the composition may really crystallise or unmix.", "cell": "Number 3 of 6. One cell's values scatter about the glass's.", "atoms_in_the_cell": {"Ge": 28, "Te": 72}, "structure": {"method": "A learned potential's quench, last relaxed in r²SCAN+rVV10 by our DFT code.", "cubic_cell_side_angstrom": 15.036, "positions_angstrom": {"Ge": [[12.56, 14.6, 1.64], [10.39, 6.08, 11.77], [13.62, 9.36, 4.87], [5.25, 12.41, 1.69], [8.01, 12.65, 8.92], [12.62, 13.3, 12.61], [4.95, 4.96, 4.3], [4.89, 8.43, 2.69], [1.57, 3.83, 11.86], [2.24, 13.08, 13.88], [10.24, 6.32, 7.63], [2.08, 7.26, 10.53], [9.19, 0.86, 5.9], [6.36, 11.51, 12.1], [3.75, 13.0, 10.46], [14.3, 1.7, 9.85], [1.36, 13.96, 2.99], [4.3, 0.94, 1.46], [8.73, 13.4, 0.3], [11.31, 13.96, 8.75], [11.46, 3.6, 2.04], [4.44, 5.29, 12.9], [11.27, 11.51, 5.85], [11.83, 9.97, 13.61], [1.2, 11.46, 2.88], [10.29, 7.25, 0.53], [14.18, 5.14, 4.25], [10.25, 3.76, 12.87]], "Te": [[6.24, 10.45, 3.77], [3.54, 5.07, 6.58], [1.66, 13.8, 7.16], [2.47, 1.31, 7.94], [13.95, 10.28, 2.42], [6.31, 6.24, 14.46], [0.87, 14.86, 0.56], [8.49, 2.16, 8.26], [12.4, 9.32, 10.98], [6.11, 2.59, 4.37], [4.87, 3.97, 8.76], [2.02, 14.72, 11.26], [9.55, 8.16, 13.17], [10.41, 12.02, 12.33], [5.58, 1.37, 8.05], [0.95, 5.09, 9.66], [11.44, 5.44, 3.94], [4.76, 14.18, 14.63], [6.67, 1.72, 13.53], [4.72, 8.45, 0.02], [1.04, 8.07, 12.8], [13.94, 11.55, 6.26], [2.12, 2.35, 1.33], [13.55, 14.02, 10.17], [12.78, 6.52, 10.75], [13.81, 3.38, 0.99], [6.34, 2.57, 1.32], [3.81, 10.85, 12.02], [8.72, 3.85, 4.32], [7.68, 13.66, 6.33], [14.75, 2.11, 12.52], [10.56, 11.45, 8.42], [15.0, 0.55, 4.51], [6.11, 13.94, 11.1], [9.33, 0.55, 13.88], [3.03, 5.06, 2.56], [2.6, 10.94, 0.78], [0.1, 10.39, 10.96], [9.48, 12.75, 4.19], [1.97, 5.61, 13.88], [9.58, 4.65, 0.39], [14.75, 7.24, 5.85], [2.29, 10.53, 5.03], [8.01, 4.93, 6.78], [1.91, 2.45, 5.32], [12.06, 3.2, 10.14], [9.25, 14.88, 10.02], [14.34, 11.74, 13.77], [11.54, 3.83, 7.47], [8.61, 6.25, 9.84], [14.3, 3.57, 6.49], [3.94, 2.75, 12.22], [13.3, 5.09, 13.89], [6.75, 8.52, 5.92], [3.93, 14.3, 3.54], [6.8, 6.64, 3.24], [10.71, 1.26, 2.81], [11.08, 8.98, 5.15], [7.63, 9.78, 10.52], [1.48, 9.12, 8.84], [12.29, 0.45, 14.03], [2.56, 7.93, 3.89], [8.82, 8.76, 2.0], [7.34, 11.2, 14.58], [7.69, 3.78, 11.87], [5.79, 9.32, 8.45], [7.4, 14.13, 2.4], [11.73, 0.14, 6.58], [10.93, 12.39, 1.33], [3.93, 12.46, 7.9], [12.95, 7.37, 0.41], [4.65, 6.89, 10.81]]}}, "density": {"method": "The volume that VASP's r²SCAN+rVV10 gave after the learned potential's quench.", "known_error": "It was about 4% under the measured density in 32 chalcogenide glasses and films.", "g_per_cm3": 5.48}, "thermal_conductivity": {"method": "Calculated by the harmonic theory of Allen and Feldman, in r²SCAN+rVV10 without spin, by our plane-wave PAW DFT code. That relaxed the cell's atoms again at its volume, to 0.003 eV/Å, and found its force constants by perturbation theory, at 300 eV and Γ. They were interpolated to 4×4×4 wavevectors. The long-ranged forces of the Born charges are left out in this cell, where the filled and empty levels at that k-point, which may be a defect's, lie within 0.5 eV, and the levels there are smeared by 0.05 eV. A mode's diffusivity sums its couplings to the others by the heat flux, and we gave that sum's delta function a Gaussian's standard deviation of 0.28 meV, which is four spacings of the lower half of the modes. The modes have Bose–Einstein statistics, and the structure is frozen at every temperature. Anharmonicity, the long free paths of sound waves, any electrons' heat and a film's interfaces are left out.", "known_error": "It usually reads low, and it failed its check on changes. For about 35 chalcogenide glasses and films at room temperature, it gave a median of about 0.75 of the measured value, and 0.6 to 1.15 for eight in ten. Most bulk selenides read about 0.7, as did Ge₂Sb₂Te₅, the best-measured film, while one laboratory's films and two Te-rich glasses mostly read high. It followed the changes among bulk Ge–Ga–Se glasses, but among like tellurides it did worse than assuming none. Other temperatures are unchecked, and many such glasses soften or crystallise below 600 K.", "at_300_k_w_per_m_k": 0.137, "along_x_y_and_z_at_300_k_w_per_m_k": [0.14, 0.138, 0.133], "by_temperature_w_per_m_k": {"100 K": 0.13, "150 K": 0.134, "200 K": 0.136, "250 K": 0.136, "300 K": 0.137, "400 K": 0.137, "500 K": 0.137, "600 K": 0.138}}, "run_times": ["r²SCAN+rVV10 relaxation, perturbation theory and Allen–Feldman sums in our DFT code (100 atoms): 3,591 s on 16 vCPUs (AMD EPYC)."]}